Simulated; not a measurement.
{"formula": "Ti2Fe3Sn", "space_group": "P6_3/mmc", "property": "band gap", "method": {"name": "HSE06, without phonons or spin–orbit coupling", "program": "dft", "known_error": "In our tests HSE06 closed several narrow gaps, of up to 0.3 eV, and an optical one of 0.75 eV. A zero can also be false where the real crystal has a lower symmetry."}, "notes": ["The remaining notes are on the crystal's structure and ground state.", "r²SCAN puts the magnetic metals Cr, Fe and Co too low in energy beside many of their compounds, so one that has been made can seem unstable, most of all where that element is among its competing phases.", "r²SCAN can give a metal moments that are too large, or that the real one lacks, and can choose the wrong order."], "values": {"band_gap_eV": 0.0}, "structure": {"cell": {"a": 4.953, "c": 8.426}, "sites": [["Ti", "4f", "1/3", "2/3", 0.0696], ["Fe", "6h", 0.8246, 0.6492, 0.25], ["Sn", "2a", 0, 0, 0]], "relaxed_in": "r²SCAN", "starting_structure": "a guess, made by putting other elements into a known structure and scaling its cell"}, "ground_state": {"method": "r²SCAN", "program": "dft", "energy_above_hull_meV_per_atom": 55, "band_gap_eV": 0.0, "band_gap_with_spin_orbit_eV": 0.0, "magnetic_order": "ferrimagnetic"}, "notes_on_the_results": {"notes": ["Neither spin has a gap at the Fermi level in HSE06."]}, "run_times": {"this_property": ["HSE06 single point with band energies (12 atoms, 144 k-points, bands at 9 k-points, spin-polarised): 1.8 min on 16 vCPUs (AMD EPYC).", "HSE06 single point (12 atoms, 144 k-points, spin-polarised): 59 s on 16 vCPUs (Intel Xeon).", "Together these used 45 vCPU-minutes."]}}